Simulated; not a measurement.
{"formula": "C3H5N9", "space_group": "P-1", "property": "effective masses", "method": {"name": "r²SCAN+rVV10 without spin–orbit coupling or phonons, as the bare bands' conductivity masses, averaged over each edge's carriers at 300 K", "program": "The DFT code and BoltzTraP2 26.3.1"}, "notes": ["A carrier's mass is the harmonic mean over directions.", "The distance to the next band is the least at one k-point, among the states within 0.1 eV of the edge.", "Values are capped at 50 mₑ. A heavier mass is only rough, and the interpolation's noise can make it far too light.", "Coordinates of k are in the reciprocal axes of the conventional cell.", "The remaining notes are on the crystal's structure and ground state.", "In a crystal of molecules, the gap in r²SCAN+rVV10 was typically 35 to 45% narrower than by G₀W₀ in our tests."], "values": {"electron_mass_mₑ": 3.0, "electron_masses_by_direction_mₑ": {"at 2° from a": 1.5, "at 6° from the normal to the ac plane": 4.7, "at 3° from the normal to the ab plane": 11}, "electron_density_of_states_mass_mₑ": 3.0, "effective_density_of_conduction_states_at_300_K_per_cm3": 1.3e+20, "conduction_bottom_at": "zone-boundary point k = (0, 0, 0.5)", "distance_to_the_next_conduction_band_eV": 0.48, "hole_mass_mₑ": 6.8, "hole_masses_by_direction_mₑ": {"along [110]": 2.8, "at 9° from [1−10]": 12, "normal to the ab plane": "over 50"}, "hole_density_of_states_mass_mₑ": 6.7, "effective_density_of_valence_states_at_300_K_per_cm3": 4.4e+20, "valence_top_at": "zone-boundary point k = (0.5, −0.5, 0)", "distance_to_the_next_valence_band_eV": 0.27}, "structure": {"cell": {"a": 4.883, "b": 5.846, "c": 11.755, "alpha": 99.2, "beta": 88.46, "gamma": 104.51}, "sites": [["C", "2i", 0.0083, 0.1161, 0.1599], ["C", "2i", 0.176, 0.9598, 0.3848], ["C", "2i", 0.1888, 0.0065, 0.7568], ["H", "2i", 0.2431, 0.7107, 0.9298], ["H", "2i", 0.2112, 0.3185, 0.3966], ["H", "2i", 0.2751, 0.8757, 0.6996], ["H", "2i", 0.3666, 0.1393, 0.8015], ["H", "2i", 0.4503, 0.2292, 0.483], ["N", "2i", 0.0437, 0.1293, 0.6908], ["N", "2i", 0.0525, 0.75, 0.9135], ["N", "2i", 0.0807, 0.5767, 0.3547], ["N", "2i", 0.0979, 0.3723, 0.7084], ["N", "2i", 0.1823, 0.3377, 0.0305], ["N", "2i", 0.2559, 0.7737, 0.4136], ["N", "2i", 0.2786, 0.1177, 0.1497], ["N", "2i", 0.2894, 0.1895, 0.4233], ["N", "2i", 0.3783, 0.2565, 0.0694]], "relaxed_in": "r²SCAN+rVV10", "starting_structure": "a measured one from the Crystallography Open Database"}, "ground_state": {"method": "r²SCAN+rVV10", "program": "dft", "energy_above_hull_meV_per_atom": 284, "magnetic_order": "none"}, "notes_on_the_results": {"notes": ["Holes, whose edge lies at the zone-boundary point k = (0.5, −0.5, 0): 2.82 mₑ along [110], 11.7 at 9° from [1−10] and 310 normal to the ab plane, with a harmonic mean of 6.76. Their density-of-states mass, with all bands and valleys, is 6.70 mₑ. At the edge's own wavevector, the next band lies 0.48 eV lower. Among the states within 0.1 eV of the edge, that vertical distance falls to about 0.27 eV."], "on_the_method": {"known_error": "We have no test on crystals of molecules or on bands as narrow as its electrons' and holes', whose masses depend strongly on the functional, and whose real carriers often hop as small polarons."}}, "run_times": {"this_property": ["r²SCAN+rVV10 single point with band energies, 4 runs (34 atoms, 32 k-points): from 9 s (bands at 95 k-points) to 19 s (bands at 320 k-points) on 16 vCPUs (AMD EPYC), summing to 62 s.", "BoltzTraP2, band interpolation and Boltzmann transport (34 atoms, 3 bands, 350 irreducible k-points): 3 s on 4 vCPUs (Intel Xeon).", "Together these used 17 vCPU-minutes."]}}